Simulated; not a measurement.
{"material": "amorphous SiO₂/largely crystalline HfO₂ with an oxide layer of 75% Al and 25% Zr", "family": "dipole layers between amorphous silica and largely crystalline hafnia", "design": {"dopant": "Al", "codopant": "Zr", "share": 25}, "added_cations_1e14_per_cm2": {"Al": 5.44, "Zr": 1.81}, "method": "Learned potentials made this structure. NEP89 quenched the two films, and PET-MAD relaxed them, and then, with every mass set to 25 u, melted the middle of the stack at 5000 K, held it at 3200 K for 4.5 ps, cooled it to 1400 K in 9 ps and then to 100 K, and relaxed it. r²SCAN at 500 eV (PAW, Γ point, dipole correction) then relaxed it for up to 12 steps, towards 0.12 eV/Å. Atoms tagged 0 stayed where the potentials put them, and those tagged 2 moved as one body. The undoped stacks' and crystalline oxides' values were calculated beforehand in the DFT code, with the same PAW files. A threshold shift is the vacuum step of a blank, which is the same stack with a layer of HfO₂, less this stack's.", "check_against_measurements": "This method missed its check: for six elements, differences between mean shifts were 0.32 V off, where 0.25 was allowed and predicting no change gives 0.44. That supports a large change's direction, and not its size. The other quantities are unchecked. Measured with Al alone, in other stacks: +40 mV for each 10¹⁴/cm² (Suarez-Segovia et al., IEEE Electron Device Letters), and +0.12 V for 0.56 nm of its oxide (Zheng et al., IEEE Transactions on Electron Devices, 2022). No measured shift was compared for Zr.", "limits": "There is no silicon channel, gate metal or fixed charge, and the layer was put at the interface by hand. The potentials have no explicit long-range electrostatics. PET-MAD's energies favour large dipoles more than r²SCAN's do, so it probably exaggerates differences between layers. The slab's free faces can set its gap. The melt's height is fixed by an assumed volume for each oxide, which the added thickness mostly repeats.", "note": "This is one small glass. Its step scatters from glass to glass by 0.6 to 1.2 V, depending on the layer, so only the mean of many is a prediction. A state's shares are as the DFT code divides it among the atoms, and another division would give other shares.", "zero_of_the_shifts": "The blank only adds HfO₂ to HfO₂, which should shift nothing, yet its vacuum step lies 0.26 ± 0.05 V from that of the stack with no layer, for an unknown cause. So the zero of these shifts is unsure by about that much, and those from the blank were mostly more negative than the measured ones.", "threshold_shift_of_all_cells_V": {"mean": 0.137, "standard_error": 0.077, "cells": 126, "mean_from_the_stack_with_no_layer": 0.397}, "r2SCAN": {"vacuum_step_hafnia_less_silica_eV": -0.709, "slab_gap_eV": 4.43, "highest_filled_state_shares": {"O": 0.95, "Si": 0.0, "Hf": 0.03, "Al": 0.01, "Zr": 0.0}, "lowest_empty_state_shares": {"O": 0.38, "Si": 0.02, "Hf": 0.27, "Al": 0.0, "Zr": 0.34}, "threshold_shift_V": -0.836, "largest_force_left_eV_per_angstrom": 0.059, "dopants": {"Al": {"effective_coordination_number": 4.12, "oxygen_bond_angstrom": 1.787, "share_of_its_oxygens_on_Si": 0.42, "share_of_its_oxygens_on_Hf": 0.42}, "Zr": {"effective_coordination_number": 3.73, "oxygen_bond_angstrom": 1.972, "share_of_its_oxygens_on_Si": 0.5, "share_of_its_oxygens_on_Hf": 0.38}}, "Si_O_Si_bridges": 41, "oxygens_on_one_Si": 14, "O_O_bonds": 0}, "structure_from_the_learned_potentials": {"cell_angstrom": [10.5, 10.5, 29.0], "elements": "O Si Si Si O O O Si O O O O O O O Si O O Si Si O O Si O O Si O O Si O Si O Si O Si O O O Si O O O O O Si Si O O O Si O O O O Si O O Si O O O O O Si O Si O Si Si Si O O O O O Hf O Hf O O Hf Hf Hf Hf Hf O O O Hf O O O O Hf O Hf O O O O O O O O O O O O O Hf O Hf Hf O Hf Hf O O O O Hf Hf O O O Hf O O Hf O Hf Hf Hf O O O Hf O O O O Hf O O O Al Al O O O O Al O O O O Al Al O Al O O O Zr Zr", "tags": "111010100110101011000100100011101000011111101111011010101000010100111010111121111111212121222221221212221222122122211111211122211122221122122121111111111111111111111", "positions_angstrom": [[0.753, 8.673, 10.369], [6.418, 9.898, 10.438], [0.591, 5.688, 12.519], [6.634, 8.382, 7.654], [4.66, 10.383, 13.189], [3.826, 2.789, 8.969], [7.092, 0.89, 10.591], [9.465, 2.589, 8.422], [0.504, 2.255, 7.958], [7.681, 7.371, 13.382], [0.454, 6.121, 10.964], [0.215, 10.23, 7.916], [6.87, 8.952, 11.653], [9.564, 5.928, 6.235], [4.818, 9.949, 10.531], [0.152, 10.073, 6.28], [0.585, 4.058, 12.765], [7.461, 3.655, 11.226], [8.408, 1.641, 5.985], [4.251, 2.934, 7.43], [5.741, 6.997, 7.656], [2.538, 9.954, 11.814], [5.97, 5.375, 7.577], [7.142, 5.053, 6.513], [6.683, 6.201, 11.269], [5.689, 0.572, 6.247], [8.088, 7.968, 7.111], [10.138, 7.206, 8.545], [2.08, 3.415, 13.043], [8.538, 10.255, 14.605], [6.402, 4.754, 10.614], [8.391, 1.663, 7.62], [3.861, 3.07, 10.617], [6.766, 9.087, 9.096], [2.854, 0.858, 6.293], [1.548, 0.157, 5.621], [4.211, 0.313, 5.577], [1.162, 0.782, 10.133], [10.308, 7.395, 10.15], [6.69, 2.54, 18.671], [4.957, 4.198, 10.976], [9.672, 3.274, 15.101], [2.644, 3.675, 11.524], [4.683, 4.481, 7.13], [7.532, 7.502, 11.776], [1.05, 10.036, 11.199], [1.846, 6.328, 13.253], [9.255, 2.281, 9.979], [3.076, 2.492, 6.368], [4.215, 9.986, 14.703], [2.773, 4.141, 14.45], [6.43, 4.784, 9.013], [8.869, 7.557, 10.874], [9.149, 4.119, 8.026], [6.615, 3.268, 16.149], [2.651, 0.53, 7.903], [9.566, 5.745, 13.276], [9.586, 7.378, 7.012], [9.504, 0.503, 5.587], [8.792, 3.213, 5.586], [6.974, 1.133, 5.397], [4.141, 1.689, 11.374], [6.045, 9.573, 6.742], [3.987, 0.128, 11.744], [5.433, 1.809, 7.284], [8.686, 4.574, 6.532], [5.571, 9.717, 15.528], [8.08, 2.091, 11.067], [8.99, 6.986, 14.249], [1.196, 0.878, 8.537], [3.45, 0.756, 15.416], [10.424, 8.464, 6.114], [8.64, 2.687, 20.041], [0.166, 4.92, 17.42], [1.4, 2.52, 19.849], [8.434, 6.698, 17.622], [10.184, 1.229, 21.788], [3.126, 3.838, 19.44], [4.642, 2.454, 19.98], [1.51, 5.092, 19.602], [4.971, 1.518, 18.227], [10.266, 3.974, 19.446], [10.144, 9.087, 19.414], [6.832, 8.849, 19.358], [6.684, 5.008, 23.177], [8.039, 8.769, 17.371], [4.935, 8.96, 23.541], [3.689, 0.126, 18.797], [4.935, 7.592, 22.071], [4.916, 4.957, 19.247], [3.179, 3.758, 21.591], [6.684, 6.476, 21.782], [10.187, 3.758, 21.594], [10.183, 5.007, 23.18], [3.182, 1.229, 21.786], [8.403, 1.32, 18.572], [4.931, 3.711, 23.541], [1.436, 8.957, 23.543], [3.418, 7.233, 18.155], [10.183, 6.477, 21.786], [4.978, 8.257, 19.992], [1.436, 3.71, 23.554], [1.433, 0.9, 23.603], [8.434, 0.903, 23.602], [3.21, 8.734, 14.788], [8.43, 6.155, 23.6], [6.691, 3.756, 21.594], [4.935, 0.901, 23.595], [8.561, 5.175, 19.147], [4.934, 2.342, 22.07], [6.691, 9.005, 21.588], [1.586, 0.84, 18.352], [1.433, 7.592, 22.068], [1.432, 6.154, 23.601], [8.434, 7.594, 22.069], [1.482, 6.45, 17.992], [6.977, 3.668, 14.619], [3.094, 2.386, 17.916], [5.009, 2.843, 16.395], [1.392, 7.709, 19.866], [10.184, 10.254, 23.174], [3.089, 8.842, 19.437], [9.962, 2.605, 17.942], [6.747, 4.606, 17.142], [3.185, 6.478, 21.786], [6.686, 10.257, 23.173], [10.186, 9.006, 21.587], [8.409, 10.281, 19.83], [6.793, 4.266, 19.509], [8.468, 7.752, 19.903], [1.433, 2.345, 22.077], [8.436, 2.346, 22.075], [3.183, 10.253, 23.173], [8.439, 3.712, 23.552], [1.365, 10.229, 19.915], [8.568, 6.394, 15.668], [3.183, 5.006, 23.178], [6.687, 1.228, 21.783], [6.469, 7.037, 18.165], [4.935, 6.154, 23.603], [8.437, 8.96, 23.544], [4.843, 6.041, 17.369], [3.183, 9.005, 21.586], [3.039, 4.77, 17.365], [1.921, 9.382, 17.491], [10.052, 9.788, 13.934], [2.786, 6.124, 14.749], [1.698, 6.95, 15.961], [10.13, 0.169, 18.037], [10.147, 8.066, 14.225], [10.249, 7.53, 17.977], [1.79, 8.763, 15.829], [1.524, 2.445, 16.1], [8.657, 1.969, 12.557], [0.885, 10.188, 15.064], [4.387, 6.133, 15.48], [3.194, 3.318, 16.26], [1.828, 1.145, 14.899], [7.455, 1.817, 16.466], [0.079, 3.415, 16.52], [6.443, 0.062, 18.2], [1.896, 1.87, 13.352], [10.44, 10.221, 12.314], [8.677, 3.665, 13.583], [7.358, 10.175, 16.081]]}, "structure_after_r2SCAN": {"cell_angstrom": [10.5, 10.5, 29.0], "elements": "O Si Si Si O O O Si O O O O O O O Si O O Si Si O O Si O O Si O O Si O Si O Si O Si O O O Si O O O O O Si Si O O O Si O O O O Si O O Si O O O O O Si O Si O Si Si Si O O O O O Hf O Hf O O Hf Hf Hf Hf Hf O O O Hf O O O O Hf O Hf O O O O O O O O O O O O O Hf O Hf Hf O Hf Hf O O O O Hf Hf O O O Hf O O Hf O Hf Hf Hf O O O Hf O O O O Hf O O O Al Al O O O O Al O O O O Al Al O Al O O O Zr Zr", "tags": "111010100110101011000100100011101000011111101111011010101000010100111010111121111111212121222221221212221222122122211111211122211122221122122121111111111111111111111", "positions_angstrom": [[0.808, 8.594, 10.347], [6.382, 9.864, 10.437], [0.587, 5.564, 12.352], [6.634, 8.382, 7.654], [4.588, 10.224, 13.167], [3.826, 2.789, 8.969], [7.059, 0.853, 10.561], [9.465, 2.589, 8.422], [0.504, 2.255, 7.958], [7.799, 7.4, 13.363], [0.399, 6.003, 10.811], [0.215, 10.23, 7.916], [6.818, 8.896, 11.642], [9.564, 5.928, 6.235], [4.782, 9.913, 10.5], [0.152, 10.073, 6.28], [0.532, 3.943, 12.609], [7.475, 3.61, 11.17], [8.408, 1.641, 5.985], [4.251, 2.934, 7.43], [5.741, 6.997, 7.656], [2.503, 9.917, 11.782], [5.97, 5.375, 7.577], [7.142, 5.053, 6.513], [6.738, 6.146, 11.303], [5.689, 0.572, 6.247], [8.088, 7.968, 7.111], [10.138, 7.206, 8.545], [2.026, 3.307, 12.906], [8.301, 10.039, 14.366], [6.407, 4.725, 10.613], [8.391, 1.663, 7.62], [3.883, 3.021, 10.605], [6.766, 9.087, 9.096], [2.854, 0.858, 6.293], [1.548, 0.157, 5.621], [4.211, 0.313, 5.577], [1.136, 0.746, 10.125], [10.311, 7.362, 10.127], [6.571, 2.27, 18.376], [4.975, 4.148, 10.995], [9.521, 3.172, 14.907], [2.61, 3.614, 11.406], [4.683, 4.481, 7.13], [7.558, 7.487, 11.768], [1.025, 9.978, 11.162], [1.855, 6.22, 13.027], [9.258, 2.243, 9.966], [3.076, 2.492, 6.368], [3.996, 9.673, 14.597], [2.711, 4.031, 14.277], [6.43, 4.784, 9.013], [8.886, 7.58, 10.86], [9.149, 4.119, 8.026], [6.45, 3.058, 15.866], [2.651, 0.53, 7.903], [9.614, 5.737, 13.142], [9.586, 7.378, 7.012], [9.504, 0.503, 5.587], [8.792, 3.213, 5.586], [6.974, 1.133, 5.397], [4.166, 1.646, 11.384], [6.045, 9.573, 6.742], [3.958, 0.076, 11.729], [5.433, 1.809, 7.284], [8.686, 4.574, 6.532], [5.303, 9.23, 15.432], [8.068, 2.028, 11.03], [9.072, 6.884, 14.216], [1.196, 0.878, 8.537], [3.303, 0.469, 15.333], [10.424, 8.464, 6.114], [8.525, 2.398, 19.763], [0.072, 4.694, 17.234], [1.275, 2.249, 19.552], [8.353, 6.437, 17.473], [10.084, 0.945, 21.504], [3.024, 3.594, 19.185], [4.528, 2.15, 19.684], [1.413, 4.835, 19.372], [4.84, 1.286, 17.89], [10.167, 3.7, 19.187], [10.08, 8.858, 19.14], [6.729, 8.613, 19.089], [6.584, 4.724, 22.892], [7.913, 8.53, 17.071], [4.836, 8.676, 23.257], [3.562, -0.151, 18.378], [4.836, 7.308, 21.786], [4.814, 4.696, 19.017], [3.08, 3.473, 21.307], [6.584, 6.192, 21.498], [10.088, 3.473, 21.31], [10.084, 4.722, 22.895], [3.082, 0.944, 21.501], [8.286, 1.051, 18.291], [4.831, 3.427, 23.257], [1.337, 8.672, 23.258], [3.337, 7.004, 17.918], [10.083, 6.192, 21.502], [4.881, 8.039, 19.718], [1.336, 3.426, 23.269], [1.333, 0.615, 23.319], [8.334, 0.619, 23.318], [2.88, 8.509, 14.513], [8.33, 5.87, 23.316], [6.591, 3.471, 21.309], [4.835, 0.617, 23.311], [8.445, 4.901, 18.93], [4.835, 2.058, 21.786], [6.592, 8.721, 21.303], [1.51, 0.569, 18.064], [1.334, 7.307, 21.784], [1.333, 5.869, 23.316], [8.335, 7.309, 21.784], [1.398, 6.233, 17.768], [6.811, 3.549, 14.359], [2.978, 2.18, 17.645], [4.84, 2.682, 16.085], [1.302, 7.464, 19.603], [10.084, 9.969, 22.89], [2.999, 8.609, 19.16], [9.769, 2.39, 17.641], [6.623, 4.358, 16.898], [3.086, 6.193, 21.502], [6.586, 9.973, 22.888], [10.086, 8.722, 21.302], [8.308, 10.019, 19.553], [6.679, 3.971, 19.242], [8.374, 7.493, 19.599], [1.333, 2.06, 21.793], [8.336, 2.062, 21.791], [3.083, 9.969, 22.888], [8.339, 3.427, 23.268], [1.311, 9.987, 19.649], [8.586, 6.11, 15.507], [3.083, 4.722, 22.893], [6.588, 0.944, 21.499], [6.376, 6.802, 17.931], [4.836, 5.869, 23.319], [8.338, 8.676, 23.26], [4.764, 5.829, 17.146], [3.083, 8.721, 21.302], [2.95, 4.587, 17.151], [1.682, 9.043, 17.229], [9.89, 9.742, 13.843], [2.753, 6.052, 14.545], [1.57, 6.663, 15.745], [10.043, -0.042, 17.808], [10.204, 8.026, 14.374], [10.14, 7.298, 17.727], [1.39, 8.494, 15.534], [1.423, 2.339, 15.838], [8.631, 1.905, 12.514], [0.694, 10.179, 14.941], [4.342, 6.015, 15.258], [3.066, 3.198, 16.026], [1.759, 1.004, 14.713], [7.192, 1.565, 16.134], [-0.038, 3.232, 16.297], [6.321, -0.188, 17.93], [1.896, 1.75, 13.179], [10.358, 10.097, 12.228], [8.547, 3.665, 13.428], [7.098, 9.883, 15.838]]}, "run_times": ["melt and quench of 2 cells with the learned potential PET-MAD, 64 runs (165 atoms): 2,112 to 6,407 s each on 4 vCPUs (AMD EPYC, Intel Xeon).", "r²SCAN relaxation, 128 runs (165 atoms): 99 to 1,020 s each on 16 vCPUs (AMD EPYC, Intel Xeon).", "HSE06 single point, 3 runs (165 atoms): 383 to 416 s each on 16 vCPUs (AMD EPYC)."]}